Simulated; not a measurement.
{"fragment": "CH3Br", "formula": "CH3Br", "face": "ZrSi₂(021)", "about": "Part of a network of reactions for the thermal atomic layer deposition of ZrSi2 on itself. The slab was cut from the crystal at rev-vdW-DF2's lattice (a = 3.698, b = 14.789, c = 3.674 Å), and is 8.9 Å thick, with its lowest 56% of atoms held and Si outermost. In rev-vdW-DF2 it had the lowest surface energy, by only 2.8%, of 36 endings of 9 low-index faces that aren't polar, each in its smallest cell, at chemical potentials midway between those of the film's equilibria with its two neighbouring solids. In rev-vdW-DF2's tests of this slab with Cl, CO and an adatom, a finer k-mesh than the energies' moved an energy of adsorption by up to 0.02 eV (1.3%), a wider cell (where the site was the same) by 0.03 eV (2.3%), and more held layers by 0.10 eV (7.1%), where the percentages are of those energies' mean size. By rev-vdW-DF2's static energies this ending would take up more Si even at the film's Si-poor limit, so a lone fragment here binds to a face that would probably be partly covered.", "method": "Plane-wave PAW DFT. rev-vdW-DF2 made the structures and vibrations, from starts that learned potentials proposed, and r²SCAN+rVV10, optB88-vdW and RPBE are single points on those structures. optB88-vdW is close kin to rev-vdW-DF2, so their agreement shows little, and RPBE has no dispersion, so it binds large fragments too weakly. A star marks what is adsorbed. Each fragment is alone in its cell on a clean face, where a film that grows is crowded and rough. Energies are electronic, with no zero-point energy unless they say so. The slab is Zr18Si36, with its lowest 30 atoms held, in a cell of 0.92 nm² by 25 Å, with a dipole correction. Its k-mesh is 2×2 shifted for structures and 3×3 for energies, which are extrapolated from a Gaussian smearing of 0.2 eV. Each energy had a search for lower electronic states. rev-vdW-DF2's also tested for a magnet, and the other methods have spin only where it found one. Free molecules and solids were relaxed in rev-vdW-DF2 too, in cells and meshes of their own, and each method has one cutoff for them and the slab. Atoms count as bonded within 1.22 times the sum of their covalent radii plus 0.1 Å, and hollows of different stacking aren't told apart. Wavenumbers are with the slab held still, so by the reduced mass the stretch of a bond to one of its atoms is too low, by up to about half where that atom is much the lighter.", "search": "The learned potential PET-MAD relaxed 40 starts, which were made by docking it at random sites. It then tried 16 changes to the lowest. Another learned potential relaxed 96 more starts. DFT relaxed 5 of the proposed structures.", "known_errors": ["Against 9 binding energies of H, O and small molecules on Ru, Rh and Ir, derived from measurements, the mean absolute error was 0.33 eV (29% of the mean size) in rev-vdW-DF2, 0.49 (43%) in r²SCAN+rVV10, 0.33 (29%) in optB88-vdW and 0.29 (25%) in RPBE. In rev-vdW-DF2, all of them were too strong. RPBE's error is mostly that of NH₃ and two alkanes, which it binds too weakly or not at all. In rev-vdW-DF2, 7 differences between them of over 0.2 eV (0.61 on average) were 25% off, and 100% had the right sign. So rev-vdW-DF2 missed our pass mark (0.2 eV and 25%, with differences under 50% off and 85% right in sign). Trends between faces are barely tested. No measured case had a halogen, a precursor or a large ligand, or was on Mo or a compound.", "A random 75 early fragments were searched again, about three times as hard and from another seed. In rev-vdW-DF2 that found a state over 0.1 eV lower (3% of a mean formation energy) in 6 of them, by at most 0.8 eV. The larger ones among them had had about 50 to 65 starts on PET-MAD, where later ones have 112."], "adsorption_energy_eV": {"reaction": "CH3Br(g) → CH3Br*", "rev-vdW-DF2": -0.59, "r²SCAN+rVV10": -0.59, "optB88-vdW": -0.61, "RPBE": 0.0, "range": "0.61 eV, 136% of their mean size (0.02 eV without RPBE)", "signs": "too near zero to tell"}, "formation_energy_eV": {"reaction": "CH4(g) + HBr(g) → CH3Br* + H2(g)", "rev-vdW-DF2": 0.17, "r²SCAN+rVV10": 0.26, "optB88-vdW": 0.12, "RPBE": 0.84, "range": "0.72 eV, 207% of their mean size (0.14 eV without RPBE)", "signs": "agree"}, "desorption": {"about": "Whole, by detailed balance with an ideal gas, assuming that every collision sticks with no barrier, on 15 sites a nm². It may react sooner. The adsorbate's atoms vibrate harmonically on a rigid slab, with imaginary modes and those under 50 cm⁻¹ raised to that, which understates the entropy of what is loosely bound.", "°C": [200, 300, 400], "rev-vdW-DF2_zero_point_change_on_adsorbing_eV": 0.01, "free_energy_of_adsorption_at_10_Pa_eV": {"rev-vdW-DF2": [0.53, 0.76, 0.97], "r²SCAN+rVV10": [0.53, 0.75, 0.97], "optB88-vdW": [0.51, 0.73, 0.95]}, "log10_rate_constant_per_s": {"rev-vdW-DF2": [9.6, 10.5, 11.1], "r²SCAN+rVV10": [9.6, 10.5, 11.1], "optB88-vdW": [9.3, 10.3, 10.9], "range": [0.3, 0.2, 0.2]}, "unbound_at_this_structure_or_too_weakly_bound_for_a_rate_in": ["RPBE"]}, "in_rev-vdW-DF2": {"bonded": "Br to 1 Zr", "bonds_to_the_slab_Å": {"Br5–Zr(s)": [2.87]}, "own_bonds_Å": {"C1–H2": 1.09, "C1–H3": 1.09, "C1–H4": 1.09, "C1–Br5": 2.01}, "bader_charge_e": -0.09, "bader_charges_e": {"C1": -0.05, "H2": 0.05, "H3": 0.05, "H4": 0.05, "Br5": -0.19}, "work_function_eV": {"clean": 4.95, "with_it": 4.25}, "d_band_centre_of_the_bonded_atoms_when_clean_eV": 1.3, "largest_move_of_a_slab_atom_Å": 0.14, "wavenumbers_cm-1": "38 58 81 94 111 150 466 873 875 1213 1397 1403 2976 3089 3105", "poses_and_their_eV_above_it_on_the_structures_mesh": [["Br to 1 Zr", 0.0], ["Br to 1 Zr", 0.06], ["Br to 1 Zr", 0.13]], "structure_Å": "C1 0.00 0.00 3.08; H2 0.35 -0.23 4.09; H3 -0.98 -0.43 2.87; H4 0.03 1.07 2.86; Br5 1.31 -0.88 1.83; Zr(s) 0.70 -0.48 -0.94"}, "run_times": ["a search for a fragment's poses with the learned potential PET-MAD (59 atoms): 127 s on 16 vCPUs (AMD EPYC).", "relaxations with a learned potential, and not DFT (59 atoms): 15 s on one shared H100.", "rev-vdW-DF2 relaxation of a slab, 6 runs (54 to 59 atoms): 18 to 295 s each on 16 vCPUs (AMD EPYC, Intel Xeon).", "rev-vdW-DF2 single point on a slab, with a search for lower electronic states, 3 runs (54 to 59 atoms): 11 to 231 s each on 16 vCPUs (AMD EPYC, Intel Xeon).", "r²SCAN+rVV10 single point on a slab, with a search for lower electronic states, 2 runs (54 to 59 atoms): 105 to 106 s each on 16 vCPUs (Intel Xeon).", "optB88-vdW single point on a slab, with a search for lower electronic states, 2 runs (54 to 59 atoms): 22 to 50 s each on 16 vCPUs (AMD EPYC, Intel Xeon).", "RPBE single point on a slab, with a search for lower electronic states, 2 runs (54 to 59 atoms): 16 to 32 s each on 16 vCPUs (AMD EPYC).", "rev-vdW-DF2 force constants of an adsorbate by finite differences in the DFT code (59 atoms): 267 s on 16 vCPUs (Intel Xeon)."]}